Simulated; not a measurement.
{"formula": "AgSO3F", "space_group": "P2_1", "property": "point defect", "of": {"defect": "O on F's site", "site": ["F", "2a", 0.2587, 0.1233, 0.5315]}, "method": {"name": "HSE06 supercell at one k-point, with the atoms held where r²SCAN left them after a search in PBEsol, and corrected for its size", "program": "VASP 6.6.1, with our DFT code for the band gap and the permittivities, and pydefect 0.10.1 for the correction", "known_error": "This sort of defect wasn't checked systematically, but donors' levels deeper than 0.1 eV were 0.3 eV from measured ones on average, and anion vacancies' 0.5 eV; it binds localised holes less deeply than our study in r²SCAN, by up to 2 eV in the widest gaps."}, "notes": ["Charges from +1 to −1 were calculated, in a supercell of 72 atoms whose images lie 9.7 Å apart. There, at one mean-value k-point, away from Γ, VASP relaxed eleven defect structures with PBEsol, and then, with r²SCAN, the best at each charge that the defect held. A relaxation stops, often at its first step in the second functional, once it is predicted to gain under 4 meV more in the first or 8 meV in the second, and that gain is counted. One that runs out of steps may have up to 50 meV left. The size correction (after Kumagai and Oba) uses a static permittivity of 5.6 to 6.3 by axis. Of two sites it is on the one that is lowest at a charge of −1, by 0.12 eV in PBEsol. Its other charges were started only there, and on another site its levels may differ.", "Only the nearest neighbours are listed, so longer bonds may be left out.", "The remaining notes are on the crystal's structure and ground state.", "r²SCAN puts Cu's and Ag's filled d levels too high, so such a compound's gap is typically 0.8 to 1.5 eV too narrow, and can close."], "caution": "Some of these results are doubtful; see the notes after them.", "structure": {"cell": {"a": 5.402, "b": 8.205, "c": 7.57, "beta": 94.94}, "sites": [["Ag", "2a", 0.2074, 0, 0.1942], ["Ag", "2a", 0.2076, 0.5253, 0.2227], ["S", "2a", 0.2742, 0.2844, 0.6511], ["S", "2a", 0.3231, 0.7619, 0.8228], ["O", "2a", 0.0593, 0.2676, 0.7523], ["O", "2a", 0.2156, 0.6151, 0.8896], ["O", "2a", 0.2201, 0.9144, 0.8791], ["O", "2a", 0.2632, 0.4164, 0.5261], ["O", "2a", 0.4067, 0.2599, 0.1705], ["O", "2a", 0.488, 0.7646, 0.2457], ["F", "2a", 0.2396, 0.7582, 0.6177], ["F", "2a", 0.2587, 0.1233, 0.5315]], "relaxed_in": "r²SCAN", "starting_structure": "a calculated one from the Materials Project"}, "values": {"host_band_gap_eV": 4.39, "stable_charges": [0, -1], "further_charges_may_be_stable": true, "transition_levels": [{"charges": "0/-1", "above_valence_band_eV": 1.0, "below_conduction_band_eV": 3.39}]}, "ground_state": {"method": "r²SCAN", "program": "our DFT code", "energy_above_hull_meV_per_atom": 0, "magnetic_order": "none"}, "notes_on_the_results": {"notes": ["VASP then ran HSE06 on two of the defect's structures and on the perfect cell, with the atoms held. Those are the states that were stable in r²SCAN or might become so, and the hybrid hasn't tested any other charge. The valence-band top is the perfect cell's highest level, moved by r²SCAN's step from its k-point to the true top, and the gap of 4.4 eV is HSE06's by our DFT code.", "As the Fermi level rises through the gap, the defect's charge goes from 0 to −1. (0/−1) lies 1.00 eV above the valence-band top and 3.39 eV below the conduction-band bottom. No positive state was found to be stable in the gap (but no starting structure put a second hole into the first one's distortion).", "Counting from the valence-band top, the study from r²SCAN's energies, in the same gap, has (0/−1) at 1.98 eV. That study's energy at a charge of 0 isn't plain r²SCAN's, whose self-interaction tends to spread a carrier. The trapped hole's energy is taken from its orbital, as calculated in the same structure without that carrier.", "At a charge of −1, it has 1 S at 1.47 Å, where F had 1 S at 1.60 Å. At a charge of 0, with one unpaired electron and 69% of the atoms' spin on one Ag and one O, it has 1 S at 1.45 Å, where F had 1 S at 1.60 Å.", "With self-interaction taken out, the study in r²SCAN traps a hole 1.98 eV from the valence-band top, at a charge of 0. Methods can differ by half an eV or more on such a carrier, even on one structure.", "At a charge of +1 at least one starting structure didn't settle, or rearranged the whole cell, and is left out.", "HSE06 often makes so wide a gap too narrow, by a few tenths of an eV or, in the widest, by over 2 eV, so levels may lie further from one edge or both than is given, and one just inside the true gap may be missed."]}, "run_times": {"this_property": ["Our DFT code, r²SCAN single point (24 atoms, 36 k-points): 24 s on 4 vCPUs (Intel Xeon 6975P-C).", "Our DFT code, HSE06 single point with band energies (24 atoms, 36 k-points, bands at 1 k-point): 2.5 min on 16 vCPUs (AMD EPYC).", "Our DFT code, r²SCAN single point with band energies (24 atoms, 60 k-points, bands at 4 k-points): 18 s on 4 vCPUs (AMD EPYC 9R45).", "Our DFT code, r²SCAN DFPT Γ-point phonons, permittivity and Born charges with their ground state (24 atoms, 36 k-points, further k-points of its own for the field's response): 7 s on one H100 GPU.", "pydefect, finite-size charge corrections, 21 runs: 2 to 4 s each on 4 vCPUs, summing to 64 s.", "Its runs, timed or not, include those on the perfect crystal, and the semilocal search for the defect's structures."]}}